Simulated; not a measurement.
{"formula": "Mg2Au3", "space_group": "I4/mmm", "property": "optical response and colour of a metal", "method": {"name": "r²SCAN", "program": "dft", "known_error": "In our tests on 21 metals, its reflectance near 633 nm missed the measured one by 4 percentage points in the median, but by 19 to 28 in copper, TiN and AuAl₂, and in an earlier test by 38 in VN."}, "notes": ["The spectrum is that of independent particles, without local fields or spin–orbit coupling. The free electrons' damping isn't calculated, but taken as 0.1 eV. The transitions between bands are smeared by 0.1 eV, and their lifetimes, which would smooth peaks and dips, are left out.", "A reflectance is a flat surface's at normal incidence, and the colour is that of its mirror reflection in daylight. They and ε are means over polarisations. The film is free-standing and has that mean ε, and the sunlight is AM1.5G. The sphere is far smaller than the wavelength, and a value for a range is a mean over photon energy.", "r²SCAN puts the filled d bands of Au too high, so any transitions from them begin too low, in a true metal by some tenths of an eV.", "The lowest plasmon is taken as the first energy at which ε₁ rises through zero with an ε₂ under 2, or under 5 if that zero is sharp."], "values": {"unscreened_plasma_energy_of_free_electrons_eV": 7.27, "least_unscreened_plasma_energy_over_polarisations_eV": 6.59, "polarisation_of_plasmon_and_onset": "across c", "lowest_plasmon_eV": null, "interband_onset_eV": null, "reflectance_percent": {"450 nm": 70, "550 nm": 79, "633 nm": 81, "650 nm": 81}, "permittivity_at_633_nm": {"ε1": -21, "ε2": 13}, "interband_ε2": {"0.5 eV": 62, "0.75 eV": 53, "1 eV": 40, "1.25 eV": 30, "1.5 eV": 22, "2 eV": 11, "3 eV": 6.0, "5 eV": 4.4}, "plasmonic_quality_−ε1/ε2_at_633_nm": 1.7, "colour_CIELAB": {"L*": 91, "a*": -1, "b*": 6, "C*": 7}, "sunlight_absorbed_by_an_opaque_piece_percent": 20, "daylight_through_a_10_nm_film_percent": 31, "width_of_hyperbolic_range_eV": 0.0, "absorption_of_a_small_sphere_in_water_um2_per_um3": {"400 to 700 nm": 19, "700 to 1350 nm": 2.4}, "mean_interband_ε2_from_800_to_2500_nm": 42}, "structure": {"cell": {"a": 3.421, "c": 14.949}, "sites": [["Mg", "4e", 0, 0, 0.3949], ["Au", "2a", 0, 0, 0], ["Au", "4e", 0, 0, 0.1953]], "relaxed_in": "r²SCAN", "starting_structure": "a calculated one from the Alexandria database"}, "ground_state": {"method": "r²SCAN", "program": "dft", "energy_above_hull_meV_per_atom": 0, "magnetic_order": "none"}, "notes_on_the_results": {"notes": ["The free electrons' plasma energy is 7.27 eV (7.6 across c and 6.6 along c). The plasmon is given for light polarised across c, where the crystal conducts best. That polarisation's ε₁ first rises through zero at 7.67 eV, but with an ε₂ of 2.5 that is too damped to count as a plasmon. With such a loss a zero counts only if its width is under a fifth of its energy, and this one's width is more than that energy. That polarisation has no plasmon up to 20 eV.", "Up to 8 eV, the mean ε₂ of the transitions between bands has a local peak of 71 at 0.6 eV. For light polarised across c, the ε₂ of the transitions between bands is already over 1 at 0.3 eV, the lowest energy that is looked at, so no onset is given.", "At 633 nm, depending on the polarisation, it reflects 82% across c and 79% along c, a contrast of 4 points by the unrounded values.", "The absorption of a small sphere of it in water has no strong, clear peak between 0.5 and 5 eV, but rises to 96 μm² per μm³ by 5 eV. The sphere's plasmon needs ε₁ near −3.5 and a small ε₂."]}, "run_times": {"this_property": ["r²SCAN single point with independent-particle optics (5 atoms, 675 k-points, 27 empty bands): 3.1 min on 4 vCPUs (AMD EPYC)."]}}